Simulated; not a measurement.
{"formula": "Hf2Si", "space_group": "I4/mcm", "property": "electron–phonon coupling and superconductivity", "method": {"name": "Harmonic phonons and their coupling to the electrons by linear response in r²SCAN, without spin–orbit coupling, and then the isotropic Eliashberg equations, with an assumed μ* of 0.13, the conventional value (arXiv:cond-mat/9604124), which we take at the phonons' root mean square energy", "program": "dft", "known_error": "In our tests on 39 superconductors it gave 0.3 to 5.5 times the measured transition temperature, and typically 1.3 times, on 20 its λ was typically 1.5 times the value inferred from experiment, and a few metals that hardly superconduct, or don't, got transitions of up to 12 K."}, "notes": ["The mesh of phonons stands for a supercell 16 Å wide. The electrons' smearing of 0.4 eV, with which the phonons were calculated, can hide a weak charge-density wave. For the sums over the Fermi surface, the phonons and their coupling were interpolated onto a much denser mesh.", "A transition temperature of zero means that none was found down to 0.1 K."], "caution": "Some of these results are doubtful; see the notes after them.", "structure": {"cell": {"a": 6.556, "c": 5.172}, "sites": [["Hf", "8h", 0.1568, 0.6568, 0], ["Si", "4a", 0, 0, 0.25]], "relaxed_in": "r²SCAN", "starting_structure": "a calculated one from the Materials Project"}, "values": {"electron_phonon_coupling_lambda": 0.25, "lambda_by_the_element_that_moves": {"Hf": 0.21, "Si": 0.03}, "three_lowest_branches_share_of_lambda_percent": 15, "most_strongly_coupled_share_of_the_zone_that_gives_half_of_lambda_percent": 19, "superconducting_temperature_K": 0.0, "superconducting_temperature_at_other_mu_star_K": {"0.10": 0, "0.16": 0}, "superconducting_temperature_anisotropic_K": 0.0, "sommerfeld_coefficient_with_phonon_enhancement_mJ_per_K2_per_mol_of_formula_units": 3.6, "states_of_both_spins_at_fermi_level_per_eV_per_atom": 0.41, "plasma_energy_eV": 3.6, "root_mean_square_fermi_speed_1e6_m_per_s": 0.47, "coupling_weighted_logarithmic_mean_phonon_energy_meV": 17, "coupling_weighted_root_mean_square_phonon_energy_meV": 21, "lambda_times_mean_square_phonon_energy_meV2": 100, "phonon_energy_below_which_half_of_lambda_lies_meV": 15, "highest_phonon_energy_meV": 44}, "ground_state": {"method": "r²SCAN", "program": "dft", "energy_above_hull_meV_per_atom": 0, "magnetic_order": "none"}, "notes_on_the_results": {"notes": ["The density of states is averaged over much less than 0.1 eV, and a mean over that range differs from it.", "With an eighth of the points on the mesh for the Fermi surface, λ comes out 8% lower. That is usually mostly the coarser mesh's own error, and no error bar. The full mesh's density of states is within 3% of the converged one. The phonons' own mesh wasn't refined. The phonons were calculated directly at none of the wavevectors that would double the primitive cell, so an instability there could be missed."]}, "run_times": {"this_property": ["r²SCAN single point, 2 runs (6 atoms): 3 s (96 k-points) and 7 s (768 k-points) on 4 vCPUs (Intel Xeon 6975P-C).", "r²SCAN relaxation (6 atoms, 7×7×7 k-mesh, 2 steps): 11 s on 4 vCPUs (Intel Xeon Platinum 8175M).", "r²SCAN DFPT electron–phonon coupling with its ground state, Boltzmann resistivity and Eliashberg equations (6 atoms, 6×6×6 k-mesh, 3×3×3 q-mesh, 16×16×16 fine k- and q-mesh): 92 min on 60 vCPUs (Intel Xeon).", "Together these used 92 vCPU-hours."]}}